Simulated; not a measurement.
{"formula": "AlSbO4", "space_group": "Cmmm", "property": "elastic stiffness", "method": {"name": "r²SCAN, from the stresses under strains of about 1% with the atoms relaxed, at 0 K", "program": "dft", "known_error": "In our tests of r²SCAN on semiconductors and insulators without moments, the bulk modulus was typically 6% from the measured one (167 crystals), and the shear modulus 4%, mostly too high (57)."}, "notes": ["The constants are the independent ones, in Voigt's notation, with x along a and y in the plane of a and b.", "The first three moduli are a polycrystal's, as Hill's means of Reuss's and Voigt's bounds, and they give the sound speeds and the Debye temperature. The hydrostatic bulk modulus is a single crystal's, in the limit of zero pressure. The minimum conductivity is Cahill's estimate of what vibrations alone would carry in the same solid fully disordered, at high temperature, and isn't the crystal's.", "An elastically stable crystal can still have unstable vibrations.", "The values leave out spin–orbit coupling.", "The remaining notes are on the crystal's structure and ground state.", "The gap in r²SCAN is typically 20 to 30% too narrow, by our tests."], "values": {"bulk_modulus_GPa": 226, "shear_modulus_GPa": 135, "young_modulus_GPa": 337, "poisson_ratio": 0.25, "elastically_stable": true, "elastic_constants_GPa": {"C11": 603, "C12": 22.2, "C13": 101, "C22": 366, "C23": 179, "C33": 505, "C44": 159, "C55": 120, "C66": 68.7}, "density_g_per_cm3": 5.77, "hydrostatic_bulk_modulus_GPa": 220, "bulk_modulus_bounds_GPa": [220, 231], "shear_modulus_bounds_GPa": [122, 148], "universal_anisotropy_index": 1.1, "bulk_over_shear_modulus": 1.68, "young_moduli_along_x_y_z_GPa": [582, 302, 404], "linear_compressibilities_along_x_y_z_per_TPa": [1.42, 2.2, 0.91], "longitudinal_sound_speed_km_per_s": 8.38, "transverse_sound_speed_km_per_s": 4.83, "mean_sound_speed_km_per_s": 5.36, "debye_temperature_K": 736, "minimum_lattice_thermal_conductivity_W_per_m_K": 2.1}, "structure": {"cell": {"a": 6.287, "b": 6.453, "c": 3.016}, "sites": [["Al", "2a", 0, 0, 0], ["Sb", "2c", 0.5, 0, 0.5], ["O", "4h", 0.1895, 0, 0.5], ["O", "4i", 0, 0.2984, 0]], "relaxed_in": "r²SCAN", "starting_structure": "a calculated one from the Materials Project"}, "ground_state": {"method": "r²SCAN", "program": "dft", "energy_above_hull_meV_per_atom": 8, "magnetic_order": "none"}, "notes_on_the_results": {"notes": ["The remaining notes are on the crystal's structure and ground state.", "The crystal lies 8 meV per atom above another structure of this formula, one from OQMD in space group I4_1md."]}, "run_times": {"this_property": ["r²SCAN relaxation in a fixed cell for the elastic constants, 6 runs (6 atoms, 300 k-points): from 8 s (3 steps) to 13 s (4 steps) on 4 vCPUs (Intel Xeon), summing to 64 s.", "r²SCAN relaxation in a fixed cell for the elastic constants (6 atoms, 300 k-points, 1 step): 12 s on 16 vCPUs (Intel Xeon).", "Together these used 7.5 vCPU-minutes."]}}